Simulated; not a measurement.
{"formula": "K2NaAlP2", "space_group": "Ibam", "property": "phonon spectrum", "method": {"name": "harmonic phonons by finite displacements in r²SCAN+rVV10", "program": "The DFT code for the forces and phonopy 4.13 for the interpolation, with our own scripts for the force constants and sums", "known_error": "In our tests of r²SCAN on insulators without moments, the highest optical frequency at Γ, without any longitudinal shift, was typically 1.3% from the measured one (91 crystals) and the entropy at 298 K 1.2% (62), with nine in ten within about 6 and 4%, but one soft polar mode was 30% too low."}, "notes": ["The force constants are from frozen waves at 5 distinct wavevectors, on a superlattice that is at least 12 Å across.", "The LO–TO splitting is from Born charges and ε∞ found by perturbation theory with r²SCAN.", "The optical frequencies at Γ are without the shift of the longitudinal modes.", "The sums over the modes are given whether or not the crystal survives to each temperature, and leave out anharmonicity and thermal expansion.", "An instability between the calculated wavevectors could be missed, as could a weak one to a uniform strain.", "The Debye temperature is that of a Debye spectrum with the same mean frequency, and can lie far from the usual one, which rests on the sound waves.", "The dispersion's lines are in the reciprocal axes of the conventional cell, and run from Γ up to the wave that doubles the primitive cell. A point with * is interpolated, which is least sure for the lowest branches, and can make a real mode imaginary. At ζ = 0 the longitudinal modes have their shift for that direction.", "Wavevectors q are in the reciprocal axes of the conventional cell. After ≡ comes the shortest equivalent one.", "The remaining notes are on the crystal's structure and ground state.", "The gap in r²SCAN+rVV10 is typically 20 to 30% too narrow, by our tests."], "structure": {"cell": {"a": 6.558, "b": 14.485, "c": 6.253}, "sites": [["K", "8j", 0.2361, 0.1764, 0], ["Na", "4a", 0, 0, 0.25], ["Al", "4b", 0.5, 0, 0.25], ["P", "8j", 0.1989, 0.4079, 0]], "relaxed_in": "r²SCAN+rVV10", "starting_structure": "a calculated one from the Materials Project"}, "values": {"has_imaginary_modes": false, "highest_frequency_cm-1": 403, "optical_frequencies_at_gamma_cm-1": [92, 93, 93, 99, 105, 107, 111, 111, 114, 129, 138, 155, 164, 167, 168, 174, 191, 201, 206, 206, 216, 230, 240, 251, 264, 286, 302, 305, 309, 319, 374, 382, 383], "highest_longitudinal_frequency_at_gamma_cm-1": 402, "frequencies_at_zone_boundary_cm-1": {"q = (0, 0, 1) ≡ (0, 1, 0)": [43, 43, 78, 79, 80, 82, 92, 111, 118, 122, 124, 129, 135, 136, 154, 157, 162, 165, 168, 188, 191, 205, 206, 227, 227, 240, 252, 264, 288, 304, 304, 309, 319, 380, 384, 403], "q = (1/2, 1/2, 0)": [56, 76, 76, 84, 85, 94, 96, 100, 112, 115, 118, 120, 129, 138, 145, 150, 173, 173, 176, 197, 201, 208, 212, 215, 216, 243, 254, 262, 290, 302, 302, 311, 321, 374, 392, 396], "q = (0, 1/2, 1/2)": [74, 74, 80, 80, 89, 89, 108, 108, 114, 114, 123, 123, 138, 138, 147, 147, 174, 174, 189, 189, 190, 190, 213, 213, 221, 221, 253, 253, 301, 301, 310, 310, 370, 370, 387, 387], "q = (1/2, 0, 1/2)": [79, 79, 83, 83, 96, 96, 102, 102, 108, 108, 118, 118, 152, 152, 154, 154, 158, 158, 165, 165, 203, 203, 219, 219, 242, 242, 245, 245, 302, 302, 307, 307, 363, 363, 382, 382]}, "dispersion_cm-1": {"(ζ, 0, 0)": {"ζ = 0": [0, 0, 0, 92, 93, 98, 99, 105, 107, 111, 111, 114, 136, 138, 155, 164, 167, 168, 174, 191, 205, 206, 206, 216, 230, 240, 264, 276, 286, 302, 305, 309, 319, 382, 383, 400], "ζ = 1/2*": [55, 74, 81, 87, 87, 88, 98, 99, 112, 113, 119, 120, 122, 138, 143, 156, 168, 176, 176, 197, 202, 208, 212, 214, 216, 243, 253, 262, 290, 302, 302, 311, 321, 375, 393, 395], "ζ = 1": [43, 43, 78, 79, 80, 82, 92, 111, 118, 122, 124, 129, 135, 136, 154, 157, 162, 165, 168, 188, 191, 205, 206, 227, 227, 240, 252, 264, 288, 304, 304, 309, 319, 380, 384, 403]}, "(0, ζ, 0)": {"ζ = 0": [0, 0, 0, 92, 93, 93, 99, 105, 107, 111, 114, 115, 129, 138, 164, 165, 167, 174, 191, 194, 201, 206, 206, 216, 230, 241, 251, 264, 286, 302, 305, 309, 319, 374, 382, 402], "ζ = 1/2*": [27, 27, 54, 84, 85, 87, 93, 105, 112, 120, 122, 124, 132, 135, 161, 161, 167, 169, 177, 191, 195, 206, 206, 223, 229, 241, 252, 264, 287, 303, 305, 309, 319, 377, 383, 402], "ζ = 1": [43, 43, 78, 79, 80, 82, 92, 111, 118, 122, 124, 129, 135, 136, 154, 157, 162, 165, 168, 188, 191, 205, 206, 227, 227, 240, 252, 264, 288, 304, 304, 309, 319, 380, 384, 403]}, "(0, 0, ζ)": {"ζ = 0": [0, 0, 0, 92, 93, 93, 99, 105, 107, 111, 114, 121, 129, 138, 155, 164, 168, 171, 174, 191, 201, 206, 206, 216, 230, 240, 251, 264, 286, 302, 305, 309, 374, 382, 383, 400], "ζ = 1/2*": [71, 72, 79, 87, 87, 90, 107, 110, 113, 117, 121, 129, 130, 133, 147, 158, 169, 176, 188, 189, 190, 190, 212, 214, 221, 221, 252, 254, 300, 302, 309, 311, 372, 375, 378, 390], "ζ = 1": [43, 43, 78, 79, 80, 82, 92, 111, 118, 122, 124, 129, 135, 136, 154, 157, 162, 165, 168, 188, 191, 205, 206, 227, 227, 240, 252, 264, 288, 304, 304, 309, 319, 380, 384, 403]}}, "density_of_states": {"bin_width_cm-1": 25, "percent_of_modes": [0, 1, 4, 13, 14, 8, 10, 8, 9, 6, 5, 2, 9, 1, 2, 7, 0]}, "mean_frequency_cm-1": 192, "mean_frequency_by_element_cm-1": {"K": 111, "Na": 189, "Al": 284, "P": 230}, "debye_temperature_of_the_mean_frequency_K": 369, "widest_gap_cm-1": 11, "branch_groups": [{"branches": 28, "range_cm-1": [0, 276], "kinetic_energy_percent": {"K": 43, "P": 28, "Na": 21}}, {"branches": 4, "range_cm-1": [287, 312], "kinetic_energy_percent": {"P": 68, "Al": 27}}, {"branches": 4, "range_cm-1": [319, 403], "kinetic_energy_percent": {"Al": 66, "P": 33}}], "zero_point_energy_meV_per_atom": 35.8, "vibrational_free_energy_meV_per_atom": {"50 K": 35, "100 K": 32, "200 K": 15, "298 K": -13, "600 K": -139, "1000 K": -365}, "vibrational_entropy_J_per_K_mol_atoms": {"50 K": 2.9, "100 K": 10.0, "200 K": 22.4, "298 K": 31.2, "600 K": 47.8, "1000 K": 60.4}, "isochoric_heat_capacity_J_per_K_mol_atoms": {"50 K": 6.3, "100 K": 14.3, "200 K": 20.9, "298 K": 22.9, "600 K": 24.4, "1000 K": 24.7}, "isochoric_specific_heat_at_298_K_J_per_g_K": 0.723, "mean_on_site_force_constant_N_per_m": {"K": 31, "Na": 52, "Al": 144, "P": 109}, "rms_displacement_along_one_axis_at_298_K_Å": {"K": 0.144, "Na": 0.126, "Al": 0.097, "P": 0.103}, "rms_displacement_along_one_axis_at_0_K_Å": {"K": 0.066, "Na": 0.067, "Al": 0.053, "P": 0.054}, "rms_displacement_by_axis_at_298_K_Å": {"K": {"a": 0.152, "b": 0.135, "c": 0.145}, "Na": {"a": 0.112, "b": 0.146, "c": 0.116}, "Al": {"a": 0.097, "b": 0.101, "c": 0.091}, "P": {"a": 0.104, "b": 0.11, "c": 0.095}}}, "ground_state": {"method": "r²SCAN+rVV10", "program": "dft", "energy_above_hull_meV_per_atom": 0, "magnetic_order": "none"}, "notes_on_the_results": {"notes": ["The zone's boundary is listed only where a wave doubles the cell. The softest mode there has 39% of its kinetic energy on P, 29% on K, 17% on Al and 15% on Na, and moves the atoms mostly along a."]}, "run_times": {"this_property": ["r²SCAN+rVV10 single point (12 atoms, 128 k-points): 16 s on 4 vCPUs (AMD EPYC).", "r²SCAN+rVV10 single point, 47 runs: from 8 s (12 atoms, 128 k-points) to 34 s (24 atoms, 64 k-points) on 16 vCPUs (AMD EPYC), summing to 14 min.", "r²SCAN DFPT permittivity and Born charges with their ground state (12 atoms, 48 k-points, further k-points of its own for the field's response): 14 s on 16 vCPUs (AMD EPYC).", "phonopy, phonon spectrum and thermal properties from given force constants (12 atoms): 5 s on 4 vCPUs (AMD EPYC).", "phonopy, phonon density of states from given force constants (12 atoms): 3 s on 4 vCPUs (AMD EPYC).", "phonopy, phonon dispersion from given force constants (12 atoms): 2 s on 4 vCPUs (AMD EPYC).", "Together these used 3.8 vCPU-hours."]}}